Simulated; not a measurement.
{"formula": "Ba2CaPd4Bi3", "space_group": "P-4m2", "property": "relaxed structure and formation energy", "method": {"name": "r²SCAN+rVV10", "program": "dft"}, "notes": ["A learned potential took the relaxation's first steps, and DFT finished it. No distortion of lower symmetry was looked for, except any that an order of spins or orbitals brings, so the crystal may be unstable against one.", "The hull is built from a list of measured and predicted phases of these elements, in the same method. Most of those were relaxed by a learned potential and then loosely by DFT, which in a few left the potential's cell as it was.", "In our tests the cohesive energies of 22 transition metals missed by 0.4 eV per atom on average, and a compound carries its elements' errors in proportion.", "Without spin–orbit coupling, which lowers free atoms of Tl, Pb, Bi and Po, the cohesive energy is too high.", "The states at the Fermi level are averaged over about 0.1 eV.", "A label such as Pd1 counts that element's sites, in the structure's order.", "Our list of phases has no other structure of this formula, so none was compared."], "structure": {"cell": {"a": 4.81, "c": 11.302}, "sites": [["Ba", "2g", 0, 0.5, 0.2695], ["Ca", "1a", 0, 0, 0], ["Pd", "1c", 0.5, 0.5, 0.5], ["Pd", "1d", 0, 0, 0.5], ["Pd", "2g", 0, 0.5, 0.8639], ["Bi", "1b", 0.5, 0.5, 0], ["Bi", "2g", 0, 0.5, 0.6221]], "relaxed_in": "r²SCAN+rVV10", "before_relaxation": {"source": "a calculated one from the Alexandria database", "space_group": "P-4m2", "cell": {"a": 4.893, "c": 11.426}, "sites": [["Ba", "2g", 0, 0.5, 0.2706], ["Ca", "1a", 0, 0, 0], ["Pd", "1c", 0.5, 0.5, 0.5], ["Pd", "1d", 0, 0, 0.5], ["Pd", "2g", 0, 0.5, 0.8638], ["Bi", "1b", 0.5, 0.5, 0], ["Bi", "2g", 0, 0.5, 0.6213]]}}, "values": {"formation_energy_eV_per_atom": -0.758, "energy_above_hull_meV_per_atom": 31, "cohesive_energy_eV_per_atom": 3.97, "band_gap_eV": 0.0, "states_at_fermi_level_per_eV_per_atom": 0.48, "unenhanced_sommerfeld_coefficient_mJ_per_K2_per_mol_of_atoms": 1.14, "density_g_per_cm3": 8.68, "volume_Å3_per_atom": 26.15, "magnetic_order": "none", "formation_energy_with_spin_orbit_eV_per_atom": -0.726, "band_gap_with_spin_orbit_eV": 0.0, "states_at_fermi_level_with_spin_orbit_per_eV_per_atom": 0.5, "dimensions_of_bonding": 3, "is_polar": false, "nearest_neighbours_Å": {"Pd–Bi": 2.73, "Ca–Pd": 2.86, "Ba–Pd": 3.55}, "neighbours": {"Ba": "8 Pd (4 at 3.55 and 4 at 3.72 Å), 7 Bi (4 at 3.62, 2 at 3.88 and 1 at 3.99 Å) and 2 Ca at 3.88 Å", "Ca": "4 Pd at 2.86 Å, 4 Bi at 3.40 Å and 4 Ba at 3.88 Å [distorted cuboctahedron]", "Pd1 and Pd2": "4 Bi at 2.77 Å, 4 Pd at 3.40 Å and 4 Ba at 3.55 Å", "Pd3": "3 Bi (1 at 2.73 and 2 at 2.86 Å), 2 Ca at 2.86 Å and 4 Ba at 3.72 Å", "Bi1": "4 Pd at 2.86 Å, 4 Ca at 3.40 Å and 4 Ba at 3.88 Å [distorted cuboctahedron]", "Bi2": "5 Pd (1 at 2.73 and 4 at 2.77 Å) and 4 Ba at 3.62 Å [1 more Ba at 3.99 Å]"}, "lowest_mixture_of_other_formulas": [{"formula": "BaPd2Bi2", "space_group": "P2_1/m", "share_of_atoms": 0.531, "formation_energy_eV_per_atom": -0.706, "structure_is_from": "the Materials Project"}, {"formula": "CaPd2", "space_group": "Fd-3m", "share_of_atoms": 0.263, "formation_energy_eV_per_atom": -0.697, "structure_is_from": "the Materials Project"}, {"formula": "Ba5Bi4", "space_group": "Cmce", "share_of_atoms": 0.169, "formation_energy_eV_per_atom": -1.187, "structure_is_by_analogy": true}, {"formula": "CaPdBi", "space_group": "Pnma", "share_of_atoms": 0.037, "formation_energy_eV_per_atom": -0.823, "structure_is_from": "the Materials Project"}], "energy_above_that_mixture_meV_per_atom": 31}, "notes_on_the_results": {"notes": ["The values with spin–orbit coupling rest on a further run, with no atom moved. All the others leave it out. In our tests on four compounds of Pb, formation energies lay 0.12 eV per atom below measured enthalpies on average without the coupling, and 0.03 below with it. The coupling's change in the states at the Fermi level is only rough, above all near a band's edge, since its tetrahedra aren't corrected for the bands' curvature.", "The formation energy is relative to bcc Ba, fcc Ca, fcc Pd (ferromagnetic in r²SCAN+rVV10, unlike the real metal; the moments lower that metal by about 10 meV per Pd atom) and rhombohedral Bi.", "No lower state came from starting with parallel or opposed spins."], "on_the_method": {"known_error": "On compounds with a large volume per atom in our tests, it missed measured formation enthalpies by 0.06 eV per atom and volumes by 1.7% on average. Its competing phases and elements may have used any of our builds. Put on one zero, their energies agreed within 0.13 meV per atom in nine of ten, but about one magnetic run in fifty ended in another state."}}, "run_times": {"relaxation_and_ground_state": ["The learned potential PET-MAD, first guess at the structure, which DFT may not use (10 atoms): 22 s on 4 vCPUs (Intel Xeon).", "r²SCAN+rVV10 single point, 8 runs (10 atoms): from 13 s (128 k-points, light settings) to 30 s (128 k-points, spin-polarised, light settings) on 4 vCPUs (AMD EPYC), summing to 3.0 min.", "r²SCAN+rVV10 single point, 2 runs (20 atoms, spin-polarised, light settings): 21 s (64 k-points) and 25 s (75 k-points) on 16 vCPUs (AMD EPYC).", "r²SCAN+rVV10 relaxation (10 atoms, 144 k-points, 5 steps): 12 s on 16 vCPUs (AMD EPYC).", "r²SCAN+rVV10 single point with band energies (10 atoms, 192 k-points, bands at 104 k-points): 15 s on 16 vCPUs (AMD EPYC).", "r²SCAN+rVV10 single point with density of states (10 atoms, 72 k-points, 576-point k-mesh for the density of states): 16 s on 16 vCPUs (AMD EPYC).", "r²SCAN+rVV10+SOC single point with density of states (10 atoms, 72 k-points, 576-point k-mesh for the density of states): 46 s on 16 vCPUs (AMD EPYC).", "Together these used 50 vCPU-minutes."]}}